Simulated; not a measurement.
{"formula": "NaBH4", "space_group": "P4_2/nmc", "property": "the elastic constants, and the bulk, shear and Young's moduli, in a hybrid", "method": {"name": "small strains in a hybrid, starting from the crystal as relaxed in r²SCAN0", "program": "dft", "run_in": "r²SCAN0", "as_run": ["The DFT code strained the relaxed crystal in r²SCAN0. Its stresses are corrected for a coarse k-mesh by runs of r²SCAN."], "by_quantity": ["elastic constant C₁₁, elastic constant C₁₂, elastic constant C₁₃, elastic constant C₃₃, elastic constant C₄₄, elastic constant C₆₆: r²SCAN0; in the model cell's axes, which needn't be the real crystal's"], "in_general": "The crystal is strained slightly along each independent direction, in the hybrid that relaxed it and its own magnetic order. Each cell's atoms are relaxed on a coarse k-mesh, and r²SCAN's change of stress on a fine one corrects for that, except in a magnetic or correlated insulator, or where a strain nearly closes r²SCAN's gap. The moduli are Hill's means at 0 K. The DFT code relaxes the crystal and each strained cell's atoms, and gives the stresses. Our own scripts combine them and fit the constants.", "caveats": ["At room temperature it is cubic, with its BH₄ ions oriented at random. This is the ordered tetragonal form that it takes when cold."]}, "notes": ["The DFT code strained the relaxed crystal in r²SCAN0. Its stresses are corrected for a coarse k-mesh by runs of r²SCAN."], "values": {"bulk_modulus_in_GPa": 22, "shear_modulus_in_GPa": 12, "Young's_modulus_in_GPa": 31}, "structure": {"origin_choice": 2, "cell": {"a": 4.287, "c": 5.782}, "sites": [["Na", "2a", 0.75, 0.25, 0.75], ["B", "2b", 0.75, 0.25, 0.25], ["H", "8g", 0.25, 0.5178, 0.6294]], "relaxed_in": "r²SCAN0", "starting_structure": "a calculated one from the Materials Project"}, "notes_on_the_results": {"notes": ["Elastic constants in GPa (atoms relaxed under strains of about 1%, x along a and y in the plane of a and b): C₁₁ = 44.8, C₁₂ = 7.6, C₁₃ = 12.0, C₃₃ = 49.8, C₄₄ = 9.9, C₆₆ = 8.8.", "A polycrystal, by Hill's mean: bulk modulus 22.4 GPa, shear modulus 12.3 GPa, Young's modulus 31.2 GPa, Poisson's ratio 0.27.", "Held at r²SCAN0's lattice and not its own, and with its atoms relaxed, r²SCAN gives a bulk modulus of 22.9 GPa and a shear modulus of 12.5 GPa."]}, "run_times": {"this_calculation": ["r²SCAN relaxation in a fixed cell for the elastic constants (12 atoms, 245 k-points, 3 steps): 6 s on 4 vCPUs (AMD EPYC).", "r²SCAN relaxation in a fixed cell for the elastic constants, 4 runs (12 atoms, 245 k-points): from 6 s to 11 s (both of those: 3 steps) on 16 vCPUs (Intel Xeon), summing to 38 s.", "r²SCAN0 relaxation in a fixed cell for the elastic constants, 4 runs (12 atoms, 32 k-points): from 7 s to 10 s (both of those: 1 step) on 16 vCPUs (Intel Xeon), summing to 36 s.", "r²SCAN single point for the elastic constants, 8 runs (12 atoms): from 5 s (32 k-points) to 9 s (245 k-points) on 4 vCPUs (AMD EPYC), summing to 51 s.", "Together these used 24 vCPU-minutes."]}}